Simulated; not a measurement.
{"formula": "TbMnO3", "space_group": "Pnma", "property": "relaxed structure and ground state", "method": {"name": "r²SCAN", "program": "our DFT code", "in_general": "The crystal is relaxed with density functional theory in our DFT code, a plane-wave PAW code, using r²SCAN, a meta-GGA functional, with spin. DFT starts from a learned potential's guess (PET-MAD or PET-OMat) where that lies near the starting structure, and from the starting structure too where the guess goes far. A few collinear magnetic orders are tried wherever a moment survives, and the relaxation keeps the starting symmetry unless such an order lowers it. All this is at 0 K, for perfectly ordered crystals, without zero-point energy, spin–orbit coupling, a Hubbard U or long-range dispersion forces.", "caveats": ["Holding 4f in the core leaves false steps in formation energy. Beyond La's own error against measurement, our sesquioxides in plain r²SCAN are bound too weakly by 0.4 eV for each Pr, 0.25 for Nd and 0.1 for Sm, and too strongly by up to 0.1 for Tb to Er and 0.2 for Tm.", "The steps are smaller in alloys. The energy above competing phases mostly cancels these steps. A frozen 4f shell overstates the lanthanides' contraction. In our r²SCAN tests against measured cells, insulators' volumes were typically 2% too large with Pr or Nd and 1 to 2% too small with Dy to Tm, against 0.5% too large with Y, La or Lu.", "Tb's filled 4f level can really lie above the anions' bands, and narrow the gap greatly. Tb₂O₃'s measured optical gap is 3.8 eV (quoted by Gillen et al., arXiv:1208.0503), while in our test HSE06 gave 5.1 with that shell frozen.", "Our PAW files hold the 4f electrons of Tb in the core, as those of a trivalent ion, so its 4f moments and levels are left out unless a method treats that shell by name."]}, "notes": ["Tb is calculated as trivalent, with its 4f electrons held in the core, so their moment and levels are left out. Its PAW file is pslibrary's, regenerated by Quantum ESPRESSO 7.5's atomic code with an added f projector that was set by agreement with VASP.", "Holding 4f in the core leaves false steps in formation energy. Beyond La's own error against measurement, our sesquioxides in plain r²SCAN are bound too weakly by 0.4 eV for each Pr, 0.25 for Nd and 0.1 for Sm, and too strongly by up to 0.1 for Tb to Er and 0.2 for Tm. Gd's and Lu's, with 4f in the valence, are 0.15 and 0.2 too weak on that scale. The steps are smaller in alloys. The energy above competing phases mostly cancels these steps. A frozen 4f shell overstates the lanthanides' contraction. In our r²SCAN tests against measured cells, insulators' volumes were typically 2% too large with Pr or Nd and 1 to 2% too small with Dy to Tm, against 0.5% too large with Y, La or Lu. Tb's filled 4f level can really lie above the anions' bands, and narrow the gap greatly. Tb₂O₃'s measured optical gap is 3.8 eV (quoted by Gillen et al., arXiv:1208.0503), while in our test HSE06 gave 5.1 with that shell frozen."], "values": {"volume_Å3_per_atom": 11.34, "density_g_per_cm3": 7.67, "band_gap_eV": 0.93, "least_direct_gap_eV": 1.17, "magnetic_order_without_4f_moments": "antiferromagnetic", "net_spin_moment_without_4f_moments_μB_per_formula_unit": 0.0, "largest_atomic_spin_moment_without_4f_moments_μB": 3.23}, "structure": {"cell": {"a": 5.836, "b": 7.371, "c": 5.272}, "sites": [["Tb", "4c", 0.084, 0.25, 0.4814], ["Mn", "4a", 0, 0, 0], ["O", "4c", 0.4662, 0.25, 0.6093], ["O", "8d", 0.1749, 0.5526, 0.7031]], "relaxed_in": "r²SCAN", "starting_structure": "a measured one from the Crystallography Open Database", "before_relaxation": {"space_group": "Pnma", "cell": {"a": 5.856, "b": 7.401, "c": 5.302}, "sites": [["Tb", "4c", 0.081, 0.25, 0.4836], ["Mn", "4a", 0, 0, 0], ["O", "4c", 0.4694, 0.25, 0.6083], ["O", "8d", 0.1733, 0.5523, 0.7085]]}}, "measured": ["Measured at an unlisted temperature: a = 5.856 Å, b = 7.401 Å and c = 5.302 Å (Blasco et al., Physical Review B 62, 5609, 2000; COD 1525688). The relaxed volume is 1.3% smaller. In the measured cell, the relaxed fractional coordinates put every atom within 0.03 Å of its measured place."], "notes_on_the_results": {"notes": ["Relaxed TbMnO₃: space group Pnma, 20 atoms in the primitive cell, 11.34 Å³ per atom, 7.67 g/cm³", "Neighbours: Tb has 8 O at 2.26 to 2.57 Å [1 more O at 3.19 Å]. Mn has 6 O (2 at 1.91, 2 at 1.94 and 2 at 2.21 Å) [MnO₆ octahedron, uneven bonds, angles 86 to 94°]. O1 has 2 Mn at 1.94 Å (143° apart) and 2 Tb at 2.26 and 2.33 Å. O2 has 2 Mn at 1.91 and 2.21 Å and 3 Tb (1 at 2.31, 1 at 2.50 and 1 at 2.57 Å). The shortest Tb–Mn distance is 3.05 Å, Mn–Mn 3.69 Å and Tb–Tb 3.80 Å.", "Formation energy: −3.049 eV per atom, from hcp Tb (space group P6_3/mmc; taken without spin, though weak 5d moments would lower it by about 20 meV per atom), antiferromagnetic δ-Mn (space group Im-3m, lower in r²SCAN than its usual form) and O₂ molecules.", "Magnetism: antiferromagnetic, with no net moment. Spins are opposed in all of the Mn–Mn pairs at 3.69 Å and in none at 3.93 Å. The spins form alternating (010) layers, 3.7 Å apart. The pairs that O bridges at over 140° are Mn–O–Mn at 3.69 Å (143°), all opposed; and Mn–O–Mn at 3.93 Å (145°), all parallel. The moments within atomic spheres, whose radii are about 0.4 of each atom's shortest bond and so grow with it, are Mn ±3.23, O2 ±0.06 μB. Tb's 4f moment is left out, since its 4f electrons are held in the core.", "This is the lowest state found from 17 collinear starts. On the structure relaxed from parallel spins, rougher runs with fewer k-points give the states these energies in meV per Mn, by the share of Mn–Mn pairs that are opposed: this order (all at 3.70 Å, none at 3.93 Å and none at 5.28 Å), −5.7; half at 3.70 Å, none at 3.93 Å and none at 5.28 Å, −2.8; parallel, 0; all at 3.70 Å, half at 3.93 Å and none at 5.28 Å, +4.2; all at 3.70 Å, all at 3.93 Å and none at 5.28 Å, +30. With each relaxed and with the full k-points, this state lies 6.3 meV per Mn below parallel spins. The list leaves out further states, from +5.4 up.", "Band gap (r²SCAN): 0.93 eV, indirect, from a point near k = (0, 0.5, 0.31) to Γ. The least direct gap is 1.17 eV, at a point near k = (0, 0, 0.24). Here k is in the reciprocal axes of the conventional cell."]}, "run_times": {"this_calculation": ["Our DFT code, r²SCAN single point, 4 runs (20 atoms, spin-polarised): from 33 s (72 k-points, light settings) to 64 s (64 k-points, light settings) on 4 vCPUs, summing to 3.3 min.", "Our DFT code, r²SCAN single point, 21 runs (spin-polarised): from 6 s (20 atoms, 72 k-points, light settings) to 72 s (40 atoms, 96 k-points) on 16 vCPUs, summing to 6.9 min.", "Our DFT code, r²SCAN relaxation, 4 runs (spin-polarised): from 61 s (20 atoms, 90 k-points, 7 steps) to 3.7 min (40 atoms, 48 k-points, 11 steps) on 16 vCPUs (AMD EPYC), summing to 8.8 min.", "Our DFT code, r²SCAN single point with band energies, 3 runs (20 atoms, 192 k-points, spin-polarised): from 35 s (bands at 181 k-points) to 82 s (bands at 37 k-points) on 16 vCPUs, summing to 2.6 min.", "Together these used 5.1 vCPU-hours."]}}